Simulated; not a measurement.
{"formula": "SrAlH5", "space_group": "Pbcm", "property": "electric field gradients and quadrupole couplings", "method": {"name": "r²SCAN", "program": "dft", "known_error": "In our tests on 74 crystals, 83 quadrupole couplings of various elements lay typically 10% from the measured ones, and within 25% four times in five, though small ones can be far off."}, "notes": ["The gradients are for atoms at rest. Vzz is the tensor's principal value of largest size. A coupling is the size of eQVzz/h, for the isotope's tabulated quadrupole moment Q (Stone, IAEA, INDC(NDS)-0833, 2021). A site's number counts its element's sites in the structure's order.", "Our tests had no ²H.", "The remaining notes are on the crystal's structure and ground state.", "A real form can lie above another if it is made at high pressure or temperature. DFT can also misrank two forms, as r²SCAN puts rutile above anatase, and hcp Co above bcc.", "The gap in r²SCAN is typically 20 to 30% too narrow, by our tests."], "structure": {"cell": {"a": 4.633, "b": 12.482, "c": 5.023}, "sites": [["Sr", "4d", 0.2227, 0.0966, 0.25], ["Al", "4d", 0.2212, 0.8358, 0.25], ["H", "4c", 0.9527, 0.25, 0], ["H", "4d", 0.0993, 0.4077, 0.25], ["H", "4d", 0.4871, 0.2617, 0.25], ["H", "8e", 0.3185, 0.5785, 0.5022]], "relaxed_in": "r²SCAN", "starting_structure": "a measured one, of the deuterated compound, from the Crystallography Open Database"}, "values": {"sites": {"Sr": {"Vzz_1e21_V_per_m2": 0.51, "asymmetry": 0.27, "isotope": "87Sr", "quadrupole_coupling_size_MHz": 3.73, "highest_NQR_line_MHz": 0.618}, "Al": {"Vzz_1e21_V_per_m2": -2.62, "asymmetry": 0.16, "Vzz_axis": "towards a neighbouring H", "isotope": "27Al", "quadrupole_coupling_size_MHz": 9.3, "highest_NQR_line_MHz": 2.77}, "H1": {"Vzz_1e21_V_per_m2": 0.59, "asymmetry": 0.13, "isotope": "2H", "quadrupole_coupling_size_MHz": 0.04, "highest_NQR_line_MHz": 0.032}, "H2": {"Vzz_1e21_V_per_m2": 0.49, "asymmetry": 0.5, "isotope": "2H", "quadrupole_coupling_size_MHz": 0.034, "highest_NQR_line_MHz": 0.029}, "H3": {"Vzz_1e21_V_per_m2": 1.07, "asymmetry": 0.03, "isotope": "2H", "quadrupole_coupling_size_MHz": 0.074, "highest_NQR_line_MHz": 0.056}, "H4": {"Vzz_1e21_V_per_m2": 0.64, "asymmetry": 0.27, "isotope": "2H", "quadrupole_coupling_size_MHz": 0.044, "highest_NQR_line_MHz": 0.036}}}, "ground_state": {"method": "r²SCAN", "program": "dft", "energy_above_hull_meV_per_atom": 8, "magnetic_order": "none"}, "notes_on_the_results": {"notes": ["By Löwdin's projections, Al's p orbital along the axis of Vzz holds 0.70 electrons, and the two across it 0.59 each on average. These counts move charge from anions to cations, so they compare only between sites with like neighbours, and to about 0.03 electron. In our tests an imbalance of under 0.2 electron followed the gradient poorly.", "The remaining notes are on the crystal's structure and ground state.", "The crystal lies 8 meV per atom above another structure of this formula, one from the Materials Project in space group P2_12_12_1."]}, "run_times": {"this_property": ["r²SCAN single point with electric field gradients (28 atoms, 128 k-points): 5 s on 16 vCPUs (AMD EPYC).", "r²SCAN single point (28 atoms, 128 k-points): 7 s on 16 vCPUs (AMD EPYC).", "Together these used 3.2 vCPU-minutes."]}}